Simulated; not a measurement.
{"formula": "YMgCo4", "space_group": "F-43m", "property": "orbital make-up of the electronic states", "method": {"name": "r²SCAN, with Löwdin's projections of the states", "program": "our DFT code", "known_error": "In our tests on 61 crystals, our DFT code and VASP agreed within 0.05 eV on a centre and 1 point on a share nine times in ten, but another choice of orbitals often changes a share by 10 to 60% of itself, and typically moves a centre by 0.1 eV, or by 0.3 for an early metal's d and 0.7 for a metal's p."}, "notes": ["Our DFT code projects the states on free atoms' orbitals, made orthogonal by Löwdin's method, and our own script averages over energy, so counts and shares are approximate.", "A shell's centre is the mean energy of the middle 80% of its filled states, over all its element's atoms, and its marks are the means around their 10% and 90% points. Its count includes its share of the bonds, so a formally empty shell has one too.", "Energies are from the Fermi level, and states are counted down to −12 eV, or −17 for Y 4d. A shell may have gaps between its marks, so its centre is a mean and needn't be a level. Weight in a distant band can pull a mark far out, and the centre too.", "Densities of states are of both spins, and are converged to about 5%, except beside narrow peaks and in dips. Those at the Fermi level are averaged over about 0.1 eV, so beside a steep edge they take in its tail.", "The rest of the states lies in shells that aren't named, such as most elements' outer s, or in no orbital, as between the atoms. Most metals' empty p shells aren't projected on, so their neighbours' counts and shares take in part of that weight.", "The d shell of Y is wide enough to take in part of the neighbours' states, so its weight in the filled states and at the Fermi level can be too high.", "The remaining notes are on the crystal's structure and ground state.", "r²SCAN puts the magnetic metals Cr, Fe and Co too low in energy beside many of their compounds, so one that has been made can seem unstable, most of all where that element is among its competing phases.", "r²SCAN can give a metal moments that are too large, or that the real one lacks, and can choose the wrong order."], "values": {"filled_shells": {"Y 4d": {"electrons_per_atom": 2.7, "centre_eV": -2.59, "lower_mark_eV": -4.8, "upper_mark_eV": -0.7}, "Co 3d": {"electrons_per_atom": 7.8, "centre_eV": -2.56, "lower_mark_eV": -4.2, "upper_mark_eV": -0.9}}, "states_at_the_fermi_level_per_eV_per_atom": 1.08, "mean_states_per_eV_per_atom_in_ranges_from_the_fermi_level": {"−1.5 to 0 eV": 0.91, "−0.3 to 0 eV": 0.7, "0 to 0.3 eV": 1.28, "0 to 1.5 eV": 0.92}, "shares_at_the_fermi_level_percent": {"Co 3d": 82, "Y 4d": 7, "the rest": 11}, "states_at_the_fermi_level_per_eV_per_atom_of_its_element": {"Y 4d": 0.44, "Co 3d": 1.32}}, "structure": {"cell": {"a": 7.02}, "sites": [["Y", "4a", 0, 0, 0], ["Mg", "4c", 0.25, 0.25, 0.25], ["Co", "16e", 0.6251, 0.6251, 0.6251]], "relaxed_in": "r²SCAN", "starting_structure": "a calculated one from the Open Quantum Materials Database"}, "ground_state": {"method": "r²SCAN", "program": "our DFT code", "energy_above_hull_meV_per_atom": 24, "magnetic_order": "ferromagnetic"}, "notes_on_the_results": {"notes": ["Within 1.5 eV of the Fermi level the density of states, per eV and atom and averaged over about 0.1 eV, is highest (1.59) at −1.35 eV. Within 1.5 eV of the Fermi level it is lowest (0.37) at the upper end of that range."]}, "run_times": {"this_property": ["Our DFT code, r²SCAN single point with density of states (6 atoms, 9×9×9 k-mesh, 16×16×16 k-mesh for the density of states, spin-polarised): 66 s on 4 vCPUs (AMD EPYC)."]}}